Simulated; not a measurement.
{"formula": "Sr4CuZnW2O12", "space_group": "P4/m", "property": "lattice thermal conductivity", "of": {"temperature_K": 300}, "method": {"name": "harmonic phonons by finite displacements in r²SCAN", "program": "Our DFT code for the forces and phonopy 4.13 for the interpolation, with our own scripts for the force constants and sums", "known_error": "In our tests of r²SCAN, 11 of 136 crystals with a measured structure had an imaginary mode, and in 7 crystals whose lowest mode was at 20i to 73i cm⁻¹, VASP's lay within 9 cm⁻¹ of it."}, "notes": ["The values leave out spin–orbit coupling.", "The remaining notes are on the crystal's structure and ground state.", "r²SCAN can choose the wrong magnetic order, or give one to a crystal that really has none."], "caution": "Some of these results are doubtful; see the notes after them.", "values": {"conductivity_W_per_m_K": null}, "structure": {"cell": {"a": 5.481, "c": 8.268}, "sites": [["Sr", "4i", 0, 0.5, 0.2506], ["Cu", "1a", 0, 0, 0], ["Zn", "1d", 0.5, 0.5, 0.5], ["W", "1b", 0, 0, 0.5], ["W", "1c", 0.5, 0.5, 0], ["O", "2g", 0, 0, 0.2688], ["O", "2h", 0.5, 0.5, 0.2331], ["O", "4j", 0.2165, 0.2948, 0], ["O", "4k", 0.1939, 0.7093, 0.5]], "relaxed_in": "r²SCAN", "starting_structure": "a calculated one from the Materials Project"}, "ground_state": {"method": "r²SCAN", "program": "our DFT code", "energy_above_hull_meV_per_atom": 20, "magnetic_order": "antiferromagnetic"}, "notes_on_the_results": {"notes": ["No conductivity was calculated, since the Boltzmann equation needs every phonon to be real.", "There are imaginary modes at 2 of the 6 wavevectors that were calculated. The lowest calculated mode is 212i cm⁻¹ at X. It has 96% of its kinetic energy on O, and moves the atoms mostly perpendicular to c. O moves furthest. So the crystal would distort at 0 K, unless zero-point motion prevents it. Heat can make such a structure stable, which harmonic phonons can't show.", "The remaining notes are on the crystal's structure and ground state.", "Without a U, the gap in r²SCAN of a compound with moments on an open d shell can be several times too narrow."]}, "run_times": {"this_property": ["Our DFT code, r²SCAN single point, 86 runs (spin-polarised): from 51 s (40 atoms, 128 k-points) to 7.9 min (80 atoms, 64 k-points) on 16 vCPUs (AMD EPYC), summing to 6.6 h.", "Our DFT code, PBEsol+U single point, 2 runs (40 atoms, 3×3×3 k-mesh, spin-polarised): 26 to 41 s each on 4 vCPUs (AMD EPYC).", "Our DFT code, PBEsol+U single point (40 atoms, 75 k-points, spin-polarised): 20 s on 16 vCPUs (AMD EPYC).", "Our DFT code, PBEsol+U search for the lowest filling of the orbitals (40 atoms, 9 k-points, spin-polarised, light settings): 2.4 min on 4 vCPUs (AMD EPYC).", "Our DFT code, PBEsol+U relaxation (40 atoms, 3×3×3 k-mesh, spin-polarised, 6 steps): 23 s on 16 vCPUs (AMD EPYC).", "Our DFT code, PBEsol+U single point with band energies, 2 runs (40 atoms, 75 k-points, spin-polarised): 24 s (bands at 8 k-points) and 37 s (bands at 26 k-points) on 16 vCPUs (AMD EPYC).", "Our DFT code, PBEsol+U DFPT permittivity and Born charges with their ground state (40 atoms, 32 k-points, further k-points of its own for the field's response, spin-polarised): 2.0 min on 16 vCPUs (AMD EPYC).", "phonopy, phonon spectrum and thermal properties from given force constants (20 atoms): 7 s on 4 vCPUs (Intel Xeon).", "phonopy, phonon density of states from given force constants (20 atoms): 2 s on 4 vCPUs (Intel Xeon).", "Together these used 106 vCPU-hours."]}}